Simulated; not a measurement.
{"formula": "HgSb4S8", "space_group": "C2/m", "property": "relaxed structure and ground state", "method": {"name": "vdW-DF3-opt2", "program": "VASP 6.6.1", "in_general": "The crystal is relaxed with density functional theory in VASP, a plane-wave PAW code, using vdW-DF3-opt2, a nonlocal van der Waals functional, with spin. DFT starts from a learned potential's guess (PET-MAD or PET-OMat) where that lies near the starting structure, and from the starting structure too where the guess goes far. A few collinear magnetic orders are tried wherever a moment survives, and the relaxation keeps the starting symmetry unless such an order lowers it. All this is at 0 K, for perfectly ordered crystals, without zero-point energy, spin–orbit coupling or a Hubbard U. VASP gives the energies, forces and stresses, and our own optimiser moves the atoms and the cell, with the stress corrected for the finite cutoff."}, "values": {"volume_Å3_per_atom": 23.76, "density_g_per_cm3": 5.07, "formation_energy_eV_per_atom": -0.285, "band_gap_eV": 0.9, "least_direct_gap_eV": 1.22, "magnetic_order": "none"}, "structure": {"cell": {"a": 15.212, "b": 3.92, "c": 11.46, "beta": 115.27}, "sites": [["Hg", "2a", 0, 0, 0], ["Sb", "4i", 0.3344, 0, 0.1537], ["Sb", "4i", 0.3711, 0, 0.577], ["S", "4i", 0.0256, 0, 0.8103], ["S", "4i", 0.0755, 0, 0.5552], ["S", "4i", 0.2257, 0, 0.3611], ["S", "4i", 0.306, 0, 0.9209]], "relaxed_in": "vdW-DF3-opt2", "starting_structure": "a measured one from the Crystallography Open Database", "before_relaxation": {"space_group": "C2/c", "cell": {"a": 21.426, "b": 3.995, "c": 30.154, "beta": 104.26}, "sites": [["Hg", "4a", 0, 0, 0], ["Hg", "4e", 0, 0.4966, 0.25], ["Sb", "8f", 0.0747, 0.062, 0.8695], ["Sb", "8f", 0.0751, 0.4411, 0.1194], ["Sb", "8f", 0.2133, 0.435, 0.0423], ["Sb", "8f", 0.2137, 0.1015, 0.7917], ["S", "8f", 0.0394, 0.0128, 0.6727], ["S", "8f", 0.0387, 0.4879, 0.4226], ["S", "8f", 0.0936, 0.0013, 0.5595], ["S", "8f", 0.0937, 0.4915, 0.3101], ["S", "8f", 0.1814, 0.4673, 0.2278], ["S", "8f", 0.1817, 0.0138, 0.978], ["S", "8f", 0.2224, 0.0226, 0.6487], ["S", "8f", 0.2219, 0.4866, 0.8986]]}}, "measured": ["The calculation began from the structure of COD 9017849 (Borisov et al., Crystallography Reports 55, 224, 2010)."], "notes_on_the_results": {"notes": ["Relaxed HgSb₄S₈: space group C2/m, 13 atoms in the primitive cell, 23.76 Å³ per atom, 5.07 g/cm³", "The crystal began in space group C2/c with 52 atoms in the primitive cell, and ended within 0.03 Å of this higher symmetry.", "Neighbours: Hg has 2 S at 2.37 Å (180° apart) [4 more S at 3.33 Å]. Sb1 has 5 S (1 at 2.51, 2 at 2.75 and 2 at 2.79 Å). Sb2 has 7 S (5 at 2.52 to 2.80 and 2 at 3.34 Å) [2 more S at 3.77 Å]. S1 has 1 Hg at 2.37 Å and 4 Sb (2 at 2.79 and 2 at 3.34 Å). S2 has 1 S at 2.10 Å and 2 Sb at 2.80 Å. S3 and S4 have 3 Sb at 2.51 to 2.75 Å. The shortest Sb–Sb distance is 3.87 Å and Hg–Hg 3.92 Å.", "The strongest bonds, judged by their lengths, form layers, and the shortest contact between those is S–S at 3.32 Å.", "DFT ends in this structure both from the starting structure and from a learned potential's guess.", "Formation energy: −0.285 eV per atom, from bcc Hg (space group Im-3m; vdW-DF3-opt2 puts this form 17 meV per atom lower than α-Hg), rhombohedral Sb (space group R-3m) and orthorhombic S₈ (space group Fddd).", "Magnetism: no moments survive from a start with parallel spins.", "Band gap (vdW-DF3-opt2): 0.90 eV, indirect, from a point near k = (1, 0.23, −0.44) to a point near k = (0.68, 0, −0.1). The least direct gap is 1.22 eV, at a point near k = (0.41, 0, −0.16). Here k is in the reciprocal axes of the conventional cell."]}, "run_times": {"this_calculation": ["The learned potential PET-MAD, first guess at the structure, which DFT may not use (52 atoms): 16 s on 4 vCPUs (Intel Xeon).", "VASP, vdW-DF3-opt2 single point, 2 runs (52 atoms, 12 k-points, spin-polarised, light settings): 16 to 20 min each on 32 vCPUs (Intel Xeon).", "VASP, vdW-DF3-opt2 single point (13 atoms, 24 k-points, spin-polarised, light settings): 91 s on 16 vCPUs (AMD EPYC).", "The learned potential PET-OMat, finite-difference Hessian to precondition DFT's relaxation, 5 runs: from 9 s (13 atoms) to 19 s (52 atoms) on 4 vCPUs, summing to 69 s.", "VASP, vdW-DF3-opt2 relaxation, 3 runs (52 atoms): from 41 min (12 k-points, 8 steps) to 87 min (12 k-points, 10 steps) on 32 vCPUs (AMD EPYC), summing to 2.8 h.", "VASP, vdW-DF3-opt2 relaxation, 2 runs (13 atoms, 3 steps): 3.1 min (24 k-points) and 6.6 min (81 k-points) on 16 vCPUs.", "VASP, vdW-DF3-opt2 single point with band energies (13 atoms, 80 k-points, bands at 239 k-points): 12 min on 16 vCPUs (AMD EPYC).", "Together these used 116 vCPU-hours."]}}